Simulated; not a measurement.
{"formula": "Bi5O7(NO3)", "space_group": "P2_1/c", "property": "point defect", "of": {"defect": "Mg on Bi's site", "site": ["Bi", "4e", 0.3018, 0.5613, 0.4132]}, "method": {"name": "HSE06 supercell at one k-point, with the atoms held where r²SCAN left them after a search in PBEsol, and corrected for its size", "program": "VASP 6.6.1, with our DFT code for the band gap and the permittivities, and pydefect 0.10.1 for the correction", "known_error": "Only two deep acceptors' levels were checked, which were 0.06 and 0.13 eV deeper than measured; it binds localised holes less deeply than our study in r²SCAN, by up to 2 eV in the widest gaps."}, "notes": ["Charges from +1 to −1 were calculated, in a supercell of 128 atoms whose images lie 8.7 Å apart. There, at one mean-value k-point, away from Γ, VASP relaxed ten defect structures with PBEsol, and then, with r²SCAN, the best at each charge that the defect held. A relaxation stops, often at its first step in the second functional, once it is predicted to gain under 4 meV more in the first or 8 meV in the second, and that gain is counted. One that runs out of steps may have up to 50 meV left. The size correction (after Kumagai and Oba) uses a static permittivity of 18 to 24 by axis. Of three sites it is on the one that is lowest at a charge of −1, by 0.18 and 0.24 eV in PBEsol. Its other charges were started only there, and on another site its levels may differ. Of the five sites that Bi has, only three were calculated.", "Only the nearest neighbours are listed, so longer bonds may be left out.", "In such a compound of Bi, HSE06's gap may be too wide as well as too narrow, and the levels' depths err with it."], "caution": "Some of these results are doubtful; see the notes after them.", "values": {"host_band_gap_eV": 3.91, "stable_charges": [0, -1], "further_charges_may_be_stable": true, "transition_levels": [{"charges": "0/-1", "above_valence_band_eV": 0.68, "below_conduction_band_eV": 3.24}]}, "structure": {"cell": {"a": 8.644, "b": 23.362, "c": 5.559, "beta": 108.34}, "sites": [["Bi", "4e", 0.0013, 0.2014, 0.1984], ["Bi", "4e", 0.3018, 0.5613, 0.4132], ["Bi", "4e", 0.3476, 0.6879, 0.905], ["Bi", "4e", 0.3478, 0.189, 0.8778], ["Bi", "4e", 0.3622, 0.0615, 0.4013], ["N", "4e", 0.0035, 0.0741, 0.6867], ["O", "4e", 0.0692, 0.6105, 0.9789], ["O", "4e", 0.0685, 0.5302, 0.7821], ["O", "4e", 0.145, 0.7453, 0.6602], ["O", "4e", 0.1496, 0.083, 0.8171], ["O", "4e", 0.1596, 0.234, 0.6006], ["O", "4e", 0.2525, 0.641, 0.529], ["O", "4e", 0.3986, 0.1455, 0.5705], ["O", "4e", 0.4579, 0.5291, 0.7729], ["O", "4e", 0.4805, 0.7427, 0.7164], ["O", "4e", 0.4877, 0.5968, 0.2937]], "relaxed_in": "r²SCAN", "starting_structure": "a measured one from the Crystallography Open Database"}, "ground_state": {"method": "r²SCAN", "program": "our DFT code", "energy_above_hull_meV_per_atom": 0, "magnetic_order": "none"}, "notes_on_the_results": {"notes": ["VASP then ran HSE06 on two of the defect's structures and on the perfect cell, with the atoms held. Those are the states that were stable in r²SCAN or might become so, and the hybrid hasn't tested any other charge. The valence-band top is the perfect cell's highest level, moved by r²SCAN's step from its k-point to the true top, and the gap of 3.9 eV is HSE06's by our DFT code. These values leave out spin–orbit coupling, which narrows the ground state's gap by 0.06 eV.", "As the Fermi level rises through the gap, the defect's charge goes from 0 to −1. (0/−1) lies 0.68 eV above the valence-band top and 3.24 eV below the conduction-band bottom. No positive state was found to be stable in the gap (but no starting structure put a second hole into the first one's distortion).", "Counting from the valence-band top, the study from r²SCAN's energies, in the same gap, has (0/−1) at 0.90 eV. That study's energy at a charge of 0 isn't plain r²SCAN's, whose self-interaction tends to spread a carrier. The trapped hole's energy is taken from its orbital, as calculated in the same structure without that carrier.", "At a charge of −1, it has 4 O at 1.90 to 2.10 Å, where Bi had 3 O at 2.06 to 2.16 Å, and lies 1.1 Å off the site. At a charge of 0, with one unpaired electron and 43% of the atoms' spin on one O, it has 4 O at 1.91 to 2.09 Å, where Bi had 3 O at 2.06 to 2.16 Å, and lies 1.0 Å off the site.", "With self-interaction taken out, the study in r²SCAN traps a hole 0.90 eV from the valence-band top, at a charge of 0. Methods can differ by half an eV or more on such a carrier, even on one structure.", "At a charge of +1, r²SCAN's own state would be stable. It is left out, since this method can't put a further hole's energy on the same footing as the trapped first one's, so the defect may well turn positive.", "The remaining notes are on the crystal's structure and ground state.", "Without spin–orbit coupling, a wide gap in r²SCAN of an oxide of Bi is typically within about 10% of the measured edge of absorption."]}, "run_times": {"this_property": ["Our DFT code, r²SCAN single point, 2 runs (64 atoms): 11 s (12 k-points) and 36 s (40 k-points) on 16 vCPUs (AMD EPYC).", "Our DFT code, HSE06 single point with band energies (64 atoms, 6 k-points, bands at 1 k-point): 5.1 min on 32 vCPUs (AMD EPYC).", "Our DFT code, r²SCAN single point with band energies (64 atoms, 20 k-points, bands at 4 k-points): 26 s on 16 vCPUs (AMD EPYC).", "Our DFT code, r²SCAN DFPT Γ-point phonons, permittivity and Born charges with their ground state (64 atoms, 12 k-points, further k-points of its own for the field's response): 8.8 min on 16 vCPUs (AMD EPYC).", "Our DFT code, r²SCAN DFPT Γ-point phonons with their ground state (64 atoms, 40 k-points): 58 min on 16 vCPUs (AMD EPYC).", "pydefect, finite-size charge corrections, 18 runs: 2 to 6 s each on 4 vCPUs, summing to 64 s.", "Its runs, timed or not, include those on the perfect crystal, and the semilocal search for the defect's structures."]}}